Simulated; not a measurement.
{"fragment": "Ir(CO)3", "formula": "IrC3O3", "face": "IrAl(110)", "about": "Part of a network of reactions for the thermal atomic layer deposition of IrAl on itself. The slab was cut from the crystal at rev-vdW-DF2's lattice (a = 3.006 Å), and is 6.5 Å thick, with its lowest 50% of atoms held and Al and Ir outermost. In rev-vdW-DF2 it had the lowest surface energy, by only 1 to 3%, of 8 endings of 5 low-index faces that aren't polar, each in its smallest cell, at chemical potentials midway between those of the film's equilibria with its two neighbouring solids. In rev-vdW-DF2's tests of this slab with Cl, CO and an adatom, a finer k-mesh than the energies' moved an energy of adsorption by up to 0.04 eV (2.2%), a wider cell (where the site was the same) by 0.02 eV (1.0%), and more held layers by 0.08 eV (4.1%), where the percentages are of those energies' mean size.", "method": "Plane-wave PAW DFT. rev-vdW-DF2 made the structures and vibrations, from starts that learned potentials proposed, and r²SCAN+rVV10, optB88-vdW and RPBE are single points on those structures. optB88-vdW is close kin to rev-vdW-DF2, so their agreement shows little, and RPBE has no dispersion, so it binds large fragments too weakly. A star marks what is adsorbed. Each fragment is alone in its cell on a clean face, where a film that grows is crowded and rough. Energies are electronic, with no zero-point energy unless they say so. The slab is Al32Ir32, with its lowest 32 atoms held, in a cell of 1.02 nm² by 25 Å, with a dipole correction. Its k-mesh is 2×2 shifted for structures and 3×3 for energies, which are extrapolated from a Gaussian smearing of 0.2 eV. Each energy had a search for lower electronic states. rev-vdW-DF2's also tested for a magnet, and the other methods have spin only where it found one. Free molecules and solids were relaxed in rev-vdW-DF2 too, in cells and meshes of their own, and each method has one cutoff for them and the slab. Atoms count as bonded within 1.22 times the sum of their covalent radii plus 0.1 Å, and hollows of different stacking aren't told apart. Wavenumbers are with the slab held still, so by the reduced mass the stretch of a bond to one of its atoms is too low, by up to about half where that atom is much the lighter.", "search": "The learned potential PET-MAD relaxed 112 starts, which were made by docking it at random sites. It then tried 96 changes to the lowest. Another learned potential relaxed 144 more starts. DFT relaxed 5 of the proposed structures.", "known_errors": ["Against 9 binding energies of H, O and small molecules on Ru, Rh and Ir, derived from measurements, the mean absolute error was 0.33 eV (29% of the mean size) in rev-vdW-DF2, 0.49 (43%) in r²SCAN+rVV10, 0.33 (29%) in optB88-vdW and 0.29 (25%) in RPBE. In rev-vdW-DF2, all of them were too strong. RPBE's error is mostly that of NH₃ and two alkanes, which it binds too weakly or not at all. In rev-vdW-DF2, 7 differences between them of over 0.2 eV (0.61 on average) were 25% off, and 100% had the right sign. So rev-vdW-DF2 missed our pass mark (0.2 eV and 25%, with differences under 50% off and 85% right in sign). Trends between faces are barely tested. No measured case had a halogen, a precursor or a large ligand, or was on Mo or a compound.", "In all 26 whole reactions that were checked against tabulated enthalpies (of metal halides, carbonyls and RuO₄), all four methods put the way from the gaseous precursor to the film too far uphill, by a mean 1.6 to 1.9 eV a molecule (47% to 57% of the mean size). Their spread doesn't show this error, and how it's shared among the steps is unknown.", "A random 75 early fragments were searched again, about three times as hard and from another seed. In rev-vdW-DF2 that found a state over 0.1 eV lower (3% of a mean formation energy) in 6 of them, by at most 0.8 eV. The larger ones among them had had about 50 to 65 starts on PET-MAD, where later ones have 112."], "first_starts_that_became_something_else_on_PET-MAD": {"Ir(CO)2* + CO*": 19, "Ir(CO)* + 2 CO*": 1}, "formation_energy_eV": {"reaction": "Ir(solid) + 3 CH4(g) + 3 H2O(g) → Ir(CO)3* + 9 H2(g)", "rev-vdW-DF2": 3.71, "r²SCAN+rVV10": 4.26, "optB88-vdW": 3.46, "RPBE": 4.57, "range": "1.11 eV, 28% of their mean size (0.80 eV without RPBE)", "signs": "agree"}, "in_rev-vdW-DF2": {"bonded": "Ir to 2 Al and 2 Ir; C to 1 Ir (×2)", "bonds_to_the_slab_Å": {"Ir1–Al(s)": [2.41, 2.64], "Ir1–Ir(s)": [2.82, 2.82], "C2–Ir(s)": [2.06], "C6–Ir(s)": [2.06]}, "own_bonds_Å": {"Ir1–C2": 2.07, "C2–O3": 1.18, "Ir1–C4": 1.9, "C4–O5": 1.15, "Ir1–C6": 2.07, "C6–O7": 1.18}, "bader_charge_e": -1.04, "bader_charges_e": {"Ir1": -0.35, "C2": 0.8, "O3": -1.09, "C4": 0.98, "O5": -1.08, "C6": 0.8, "O7": -1.09}, "work_function_eV": {"clean": 5.22, "with_it": 5.76}, "d_band_centre_of_the_bonded_atoms_when_clean_eV": -1.69, "largest_move_of_a_slab_atom_Å": 0.23, "wavenumbers_cm-1": "41 42 62 65 87 94 138 216 218 335 381 397 417 427 455 468 489 531 1789 1815 2028", "poses_and_their_eV_above_it_on_the_structures_mesh": [["Ir to 2 Al and 2 Ir; C to 1 Ir (×2)", 0.0], ["Ir to 1 Al and 2 Ir; C to 1 Ir (×2)", 0.16]], "structure_Å": "Ir1 0.00 0.00 1.77; C2 -1.43 1.48 1.97; O3 -1.86 2.11 2.87; C4 -0.60 -0.85 3.36; O5 -1.00 -1.41 4.28; C6 1.87 -0.86 1.97; O7 2.61 -1.05 2.87; Al(s) 1.07 1.51 -0.12; Al(s) -0.88 -1.24 -0.11; Ir(s) -1.60 1.41 -0.08; Ir(s) 1.86 -1.04 -0.08"}, "run_times": ["a search for a fragment's poses with the learned potential PET-MAD (71 atoms): 555 s on 16 vCPUs (AMD EPYC).", "relaxations with a learned potential, and not DFT (71 atoms): 27 s on one shared H100.", "rev-vdW-DF2 relaxation of a slab, 6 runs (64 to 71 atoms): 18 to 615 s each on 16 vCPUs (AMD EPYC, Intel Xeon).", "rev-vdW-DF2 single point on a slab, with a search for lower electronic states, 3 runs (64 to 71 atoms): 13 to 174 s each on 16 vCPUs (AMD EPYC).", "r²SCAN+rVV10 single point on a slab, with a search for lower electronic states, 2 runs (64 to 71 atoms): 79 to 113 s each on 16 vCPUs (AMD EPYC).", "optB88-vdW single point on a slab, with a search for lower electronic states, 2 runs (64 to 71 atoms): 30 to 36 s each on 16 vCPUs (AMD EPYC).", "RPBE single point on a slab, with a search for lower electronic states, 2 runs (64 to 71 atoms): 19 to 24 s each on 16 vCPUs (AMD EPYC).", "rev-vdW-DF2 force constants of an adsorbate by finite differences in the DFT code, 2 runs (71 atoms): 276 to 344 s each on 16 vCPUs (AMD EPYC, Intel Xeon)."]}